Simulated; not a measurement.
{"formula": "Li2BaNb2O7", "space_group": "C2/m", "property": "electric field gradients and quadrupole couplings", "method": {"name": "r²SCAN", "program": "dft", "known_error": "In our tests on 74 crystals, 83 quadrupole couplings of various elements lay typically 10% from the measured ones, and within 25% four times in five, though small ones can be far off."}, "notes": ["The gradients are for atoms at rest. Vzz is the tensor's principal value of largest size. A coupling is the size of eQVzz/h, for the isotope's tabulated quadrupole moment Q (Stone, IAEA, INDC(NDS)-0833, 2021). A site's number counts its element's sites in the structure's order.", "The remaining notes are on the crystal's structure and ground state.", "The gap in r²SCAN is typically 20 to 30% too narrow, by our tests."], "structure": {"cell": {"a": 5.674, "b": 5.672, "c": 9.389, "beta": 107.26}, "sites": [["Li", "4g", 0, 0.2459, 0], ["Ba", "2c", 0, 0, 0.5], ["Nb", "4i", 0.395, 0, 0.2599], ["O", "2d", 0, 0.5, 0.5], ["O", "4i", 0.2766, 0, 0.0538], ["O", "8j", 0.1358, 0.2498, 0.2759]], "relaxed_in": "r²SCAN", "starting_structure": "a calculated one from the Alexandria database"}, "values": {"sites": {"Li": {"Vzz_1e21_V_per_m2": 0.199, "asymmetry": 0.02, "isotope": "7Li", "quadrupole_coupling_size_MHz": 0.192, "highest_NQR_line_MHz": 0.096}, "Ba": {"Vzz_1e21_V_per_m2": 1.51, "asymmetry": 0.43, "isotope": "137Ba", "quadrupole_coupling_size_MHz": 8.59, "highest_NQR_line_MHz": 4.43}, "Nb": {"Vzz_1e21_V_per_m2": -4.88, "asymmetry": 0.21, "Vzz_axis": "towards a neighbouring O", "isotope": "93Nb", "quadrupole_coupling_size_MHz": 37.8, "highest_NQR_line_MHz": 6.27}, "O1": {"Vzz_1e21_V_per_m2": 2.12, "asymmetry": 0.08, "isotope": "17O", "quadrupole_coupling_size_MHz": 1.31, "highest_NQR_line_MHz": 0.393}, "O2": {"Vzz_1e21_V_per_m2": -2.21, "asymmetry": 0.07, "isotope": "17O", "quadrupole_coupling_size_MHz": 1.37, "highest_NQR_line_MHz": 0.41}, "O3": {"Vzz_1e21_V_per_m2": 2.09, "asymmetry": 0.36, "isotope": "17O", "quadrupole_coupling_size_MHz": 1.29, "highest_NQR_line_MHz": 0.379}}}, "ground_state": {"method": "r²SCAN", "program": "dft", "energy_above_hull_meV_per_atom": 18, "magnetic_order": "none"}, "notes_on_the_results": {"notes": ["By Löwdin's projections, Nb's d orbitals hold 3.07 electrons, and dxy + dx²−y² − (dxz + dyz)/2 − dz² is −0.09, with z along the axis of Vzz. These counts move charge from anions to cations, so they compare only between sites with like neighbours, and to about 0.03 electron. A positive imbalance makes Vzz more positive, but uneven p orbitals, which aren't counted, often outweigh it."]}, "run_times": {"this_property": ["r²SCAN single point with electric field gradients (12 atoms, 243 k-points): 18 s on 4 vCPUs (Intel Xeon).", "r²SCAN single point (12 atoms, 243 k-points): 24 s on 4 vCPUs (Intel Xeon).", "Together these used 2.8 vCPU-minutes."]}}